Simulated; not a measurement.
{"material": "amorphous Fe₅₇B₃₅Zr₈", "nominal_atomic_percent": {"B": 35.0, "Fe": 57.0, "Zr": 8.0}, "how_its_cells_were_made": "The learned potential PET-OMat-S 1.0 cooled 4 melts of about 100 atoms (starting temperature 2500 to 2900 K) at 68 to 80 K/ps, with its pressure corrected to DFT's, to 45% of their starting temperature, and then to 300 K in a few ps. VASP, in r²SCAN at one k-point, with collinear spin from a ferromagnetic start, then relaxed each glass's atoms and volume at 0 K. So fast a quench leaves more disorder than a real glass has, and the composition may really crystallise or unmix.", "cell": "Number 1 of 4. One cell's values scatter about the glass's.", "atoms_in_the_cell": {"B": 34, "Fe": 56, "Zr": 8}, "structure": {"method": "A learned potential's quench, relaxed in r²SCAN by VASP.", "cubic_cell_side_angstrom": 10.052, "positions_angstrom": {"B": [[7.23, 4.36, 0.38], [6.07, 7.52, 5.31], [5.23, 7.63, 8.45], [3.84, 0.53, 3.66], [6.79, 1.98, 3.77], [1.8, 2.33, 1.66], [2.34, 6.48, 7.29], [0.96, 7.0, 1.38], [4.82, 2.26, 9.01], [9.64, 5.42, 7.46], [5.22, 6.03, 5.14], [6.1, 9.02, 9.19], [9.71, 4.57, 5.86], [9.12, 2.06, 2.45], [0.22, 5.51, 0.69], [3.38, 1.13, 9.31], [8.2, 8.87, 1.61], [2.61, 5.28, 8.61], [6.66, 8.83, 0.84], [0.49, 5.66, 2.45], [7.08, 6.15, 0.46], [1.25, 2.61, 7.73], [8.39, 9.26, 3.29], [7.28, 1.39, 9.92], [4.87, 2.35, 7.27], [4.35, 6.93, 2.2], [4.65, 3.65, 2.1], [7.46, 4.94, 3.5], [0.22, 8.77, 9.13], [2.51, 1.04, 4.85], [5.21, 0.61, 6.61], [2.43, 7.78, 5.47], [8.23, 1.51, 8.37], [3.76, 3.87, 4.71]], "Fe": [[4.19, 7.68, 4.18], [9.15, 7.92, 7.6], [2.35, 9.21, 3.51], [8.58, 5.35, 9.18], [5.85, 3.86, 4.07], [5.83, 5.17, 1.7], [4.76, 9.12, 2.24], [8.66, 1.04, 4.14], [4.96, 4.24, 6.32], [6.0, 2.75, 0.57], [4.22, 9.46, 8.22], [3.16, 3.27, 8.36], [0.94, 1.83, 3.57], [1.49, 1.89, 9.72], [8.15, 9.64, 9.46], [2.17, 9.51, 9.58], [0.87, 4.15, 9.31], [7.19, 7.32, 8.92], [2.7, 8.05, 1.37], [8.34, 0.09, 6.71], [3.28, 7.25, 9.03], [1.78, 8.5, 7.46], [9.24, 5.84, 4.1], [2.63, 2.92, 5.99], [8.51, 5.35, 1.76], [3.05, 5.66, 5.51], [9.32, 3.26, 7.75], [8.85, 2.56, 0.29], [0.55, 6.69, 5.95], [4.54, 1.85, 5.13], [0.92, 6.64, 9.03], [6.25, 0.96, 8.26], [7.07, 3.3, 8.59], [7.39, 0.72, 1.89], [0.27, 2.3, 5.82], [1.41, 4.61, 6.99], [9.75, 7.79, 2.89], [8.24, 8.14, 5.18], [4.13, 5.34, 3.42], [7.47, 3.25, 2.28], [3.59, 9.52, 5.75], [0.28, 3.61, 1.88], [2.46, 0.91, 7.29], [6.41, 8.72, 7.03], [1.36, 4.41, 4.16], [9.09, 7.45, 0.43], [0.11, 0.65, 8.24], [3.14, 2.76, 3.18], [3.61, 2.7, 0.62], [5.19, 7.41, 0.47], [2.91, 0.63, 1.67], [5.19, 1.65, 2.55], [4.34, 7.28, 6.68], [5.12, 0.41, 0.29], [1.81, 6.85, 3.58], [8.82, 3.48, 4.21]], "Zr": [[6.18, 9.82, 4.48], [5.19, 5.14, 8.91], [0.2, 0.09, 1.42], [0.54, 9.54, 5.34], [6.8, 7.25, 2.91], [2.73, 5.2, 1.12], [7.43, 5.69, 6.26], [7.14, 2.37, 6.13]]}}, "density": {"method": "The volume that VASP's r²SCAN gave after the learned potential's quench.", "known_error": "Against 31 measured amorphous metals it was 3% high on average, and its root-mean-square error in a change was 9%.", "g_per_cm3": 6.91}}